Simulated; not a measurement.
{"formula": "Zn6GaAl12", "space_group": "R-3", "property": "relaxed structure and formation energy", "method": {"name": "r²SCAN", "program": "dft", "known_error": "On alloys and other crystals with few anions or none in our tests, it missed measured formation enthalpies by 0.05 eV per atom and volumes by 1.5% on average. Its competing phases and elements may have used any of our builds. Put on one zero, their energies agreed within 0.13 meV per atom in nine of ten, but about one magnetic run in fifty ended in another state."}, "notes": ["A learned potential took the relaxation's first steps, and DFT finished it. No distortion of lower symmetry was looked for, except any that an order of spins or orbitals brings, so the crystal may be unstable against one.", "The hull is built from a list of measured and predicted phases of these elements, in the same method. Most of those were relaxed by a learned potential and then loosely by DFT, which in a few left the potential's cell as it was.", "The states at the Fermi level are averaged over about 0.1 eV.", "A label such as Al1 counts that element's sites, in the structure's order.", "The formation energy is relative to hcp Zn, α-Ga and fcc Al.", "Our list of phases has no other structure of this formula, so none was compared."], "structure": {"cell": {"a": 12.291, "c": 6.811}, "sites": [["Zn", "18f", 0.0341, 0.2796, 0.3305], ["Ga", "3a", 0, 0, 0], ["Al", "18f", 0.0152, 0.1406, 0.6651], ["Al", "18f", 0.0672, 0.5618, 0.6684]], "relaxed_in": "r²SCAN", "before_relaxation": {"source": "a calculated one from the Alexandria database", "space_group": "R-3", "cell": {"a": 12.322, "c": 7.034}, "sites": [["Zn", "18f", 0.0346, 0.2796, 0.3308], ["Ga", "3a", 0, 0, 0], ["Al", "18f", 0.0154, 0.1404, 0.6643], ["Al", "18f", 0.0672, 0.5618, 0.6674]]}}, "values": {"formation_energy_eV_per_atom": 0.049, "energy_above_hull_meV_per_atom": 49, "cohesive_energy_eV_per_atom": 2.83, "band_gap_eV": 0.0, "states_at_fermi_level_per_eV_per_atom": 0.33, "unenhanced_sommerfeld_coefficient_mJ_per_K2_per_mol_of_atoms": 0.78, "density_g_per_cm3": 4.39, "volume_Å3_per_atom": 15.63, "magnetic_order": "none", "dimensions_of_bonding": 3, "is_polar": false, "nearest_neighbours_Å": {"Zn–Al": 2.77, "Al–Al": 2.79, "Ga–Al": 2.81}, "neighbours": {"Zn": "9 Al at 2.77 to 2.83 Å and 3 Zn (2 at 2.80 and 1 at 2.84 Å) [cuboctahedron]", "Ga": "12 Al (6 at 2.81 and 6 at 2.85 Å) [cuboctahedron]", "Al1": "7 Al (4 at 2.79 and 3 at 2.84 Å), 4 Zn (2 at 2.79, 1 at 2.81 and 1 at 2.83 Å) and 1 Ga at 2.81 Å [cuboctahedron]", "Al2": "5 Zn at 2.77 to 2.81 Å, 6 Al (3 at 2.79, 1 at 2.84 and 2 at 2.85 Å) and 1 Ga at 2.85 Å [cuboctahedron]"}, "shortest_distances_of_other_pairs_Å": {"Zn–Ga": 3.95}, "lowest_mixture_of_other_formulas": [{"formula": "Al", "share_of_atoms": 0.632}, {"formula": "Zn", "share_of_atoms": 0.316}, {"formula": "Ga", "share_of_atoms": 0.053}], "energy_above_that_mixture_meV_per_atom": 49}, "notes_on_the_results": {"notes": ["No lower state came from starting with parallel spins."]}, "run_times": {"relaxation_and_ground_state": ["The learned potential PET-MAD, first guess at the structure, which DFT may not use (19 atoms): 16 s on 4 vCPUs (AMD EPYC).", "r²SCAN single point, 2 runs (19 atoms): 10 s (5×5×5 k-mesh, light settings) and 16 s (32 k-points, spin-polarised) on 4 vCPUs (AMD EPYC).", "r²SCAN single point, 3 runs (19 atoms): from 7 s to 11 s (both of those: 5×5×5 k-mesh, spin-polarised, light settings) on 16 vCPUs (AMD EPYC), summing to 26 s.", "r²SCAN relaxation, 2 runs (19 atoms): 12 s (135 k-points, 5 steps) and 21 s (7×7×7 k-mesh, 6 steps) on 16 vCPUs (AMD EPYC).", "r²SCAN single point with band energies (19 atoms, 175 k-points, bands at 154 k-points): 15 s on 16 vCPUs (AMD EPYC).", "Together these used 23 vCPU-minutes."]}}